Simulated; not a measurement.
{"subject": "A step of wet etching: the Si–Ge bond of SiH(OH)₂–GeH₃, attacked in water by OH⁻ with N(CH₃)₄⁺, with 3 further water molecules", "context": "The cluster is a free molecule that stands for one site of SiGe, with no lattice to hold it. The etchant is met in concentrated TMAH. Clusters and etchants are crossed systematically, so this needn't be a workable etch, and one step's rate isn't a film's etch rate.", "cluster_smiles": "O[SiH:1](O)[GeH3:2]", "etchant_smiles": "[OH-:3].C[N+](C)(C)C", "numbered_atoms": "1 is the centre, 2 leaves it, and 3 or an atom like it attacks. Protons on N, O, S and halogens are free to move, so the names are of the starting forms.", "total_charge": 0, "method": {"search": "A learned potential (OrbMol-v2), with a correction for the solvent that we fitted to DFT, searched at random for the complexes, intermediates and saddles, with protons passing directly or by way of the other molecules. It kept only paths on which the named etchant breaks the named bond, though a water may bind the centre too, and which leave the cluster's other bonds whole. So an attack by another of the molecules, on another bond or on a capping group may be faster. Most of that search ran on a quicker network that we taught to copy the potential, which then refined the lowest. All structures are closed shells, so no path by way of radicals, or of the solid's own electrons and holes, was searched.", "structures_and_vibrations": "B3LYP-D4 in PySCF, in a C-PCM continuum of water with SMD's radii (but at least 2 Å for metals), then converged the lowest candidates, followed each saddle downhill to both its ends by relaxations in short steps, and gave the vibrations, by differences of its forces. Its basis is def2-SVP on H to F, and def2-TZVP on heavier atoms without the main groups' f functions, with diffuse functions on N, chalcogens and halogens. Every structure, vibration and energy here is from DFT or beyond. ", "energies": "Final energies are single points by PySCF, in the def2-TZVPD basis with density fitting, in SMD's continuum of water at 25 °C, with SMD18's radii for Br and I and at least 2 Å for each metal. Elements past Kr have def2's scalar-relativistic core potentials, and there is no other relativity, no spin–orbit coupling and no counterpoise correction. The second continuum is C-PCM, with 1.2 times the van der Waals radii (1.32 Å for H, and at least 2.4 Å for metals) and no surface tensions. The values in a vacuum are on the same structures. There most ions with two or more negative charges don't bind their last electrons, which only the basis holds in. CCSD(T) is a composite estimate of its basis limit in a vacuum, with ωB97M-V's solvation energy added: Hartree–Fock in quadruple zeta, MP2's correlation extrapolated from triple and quadruple zeta (both by PySCF), and Psi4's DLPNO-CCSD(T) less its local MP2 in triple zeta, with its normal cut-offs, but for a tight one on pairs and looser ones on triples. The bases are jun-cc-pV(n+d)Z for H, B to F and Al to Cl, cc-pwCVnZ for the d block, and aug-cc-pwCVnZ less its highest diffuse shell for the heavier p block, with core potentials from Cu on. The d block's outer cores and the heavier p block's d shells are correlated, and other cores are frozen. On 14 small reactions of ours, the local approximation was 0.014 eV (0.6% of their mean size) from canonical CCSD(T) on average, and at most 0.04 eV (3%), and bound every complex a little too weakly.", "charges_and_bond_orders": "Charges, Wiberg's bond orders (both in intrinsic atomic orbitals) and frontier levels are ωB97M-V's in SMD. Atoms are numbered by their lines in that point's own structure, and angles are in degrees.", "free_energies": "A free energy adds to each method's energy the zero-point and thermal terms of a rigid rotor and harmonic oscillator, with Grimme's free-rotor entropy for soft modes, at 1 mol/L. Each state is the lowest arrangement that was found for it, with no symmetry number or entropy of conformers, so values are for one bond. Changes of conformer and of hydrogen bonds, the moves of protons away from an intermediate's centre or within the reactants' and products' complexes, and a metal's uptake of water are all taken to be fast.", "barriers_and_rates": "The barrier is the largest rise in free energy along the path, from the separate reactants, their complex, or any intermediate that is reached before that rise's top. B3LYP-D4, with estimated thermal terms, judges which minima off the path are so reached. But where such a minimum seemed deep enough to raise the barrier, and its way in lay within about 30 kJ/mol of that top, ωB97M-V at 25 °C settles it for all methods. Every method's barrier is along the path that is lowest by ωB97M-V, which needn't be its own lowest. Rates are Eyring's, with no tunnelling or recrossing. The continuum is that of pure water at 25 °C at every temperature, which is a rough stand-in for a hot or concentrated bath, and its own entropy is counted in the energy. Bringing molecules together costs a gas's entropy here, so a barrier from the separate reactants probably grows too fast with temperature, by roughly 15 kJ/mol in 100 K, and these rates give no reliable activation energy."}, "known_errors": "These calculations missed their check against measurements, in every method. On 31 measured rates of molecules in water, ωB97M-V's barriers are 13 kJ/mol (17%) off on average, which is over a hundredfold in rate. It orders 49 of 53 clearly different pairs of molecules' rates rightly, but its differences are about as far off as the measured ones are large. Against 19 etch rates of Si, Ge and their compounds, each taken as one site's barrier, it's 27 kJ/mol (30%) off, and orders only 16 of 21 clear pairs rightly, so it doesn't predict selectivities. Its 22 activation energies are 30 kJ/mol (51%) too low on average. No molecule tested an oxidation, fluoride's attack on Si, or any bond of Si or Ge but Si–O, and nothing tested HfO₂, ZrO₂, a low-k film or any III–V compound but AlN. For bonds of Ge, ωB97M-V rightly makes SiGe slower than Si in TMAH, but with a barrier 40 kJ/mol (46%) too high. That of Ge in H₂O₂ is 57 (83%) too high, which wrongly makes it slower than Si there, though it really etches far faster. Water's own path also runs in such a bath, so a barrier above water's doesn't mean that this etchant slows the step. In our own tests, three new searches in place of the one, with an earlier and less thorough way of following them up, moved 102 barriers by 4 kJ/mol (6%) on average, 13 of them by over 10, and by at most 26. Converging and vibrating the structures again in a triple-zeta basis on every atom moved 21 smaller cases' barriers by 1.2 kJ/mol (1.4%) on average, and by at most 4. The forces leave out the grid's response. Adding it, on a finer grid, moved 34 structures' free energies by 0.3 kJ/mol on average (0.4% of a typical barrier), and by at most 3.", "separate_reactants": {"about": "The zero of every level is the cluster alone at 1 mol/L, and the etchant together with its waters at 1 mol/L, each in the continuum. That leaves out the coming together of C₄H₁₂N⁺ and OH⁻ from a dilute bath, whose free energy is +6 kJ/mol by ωB97M-V at 1 mol/L, from three waters round each.", "cluster": {"centre": "Si2", "centre's_charge": 1.28, "centre's_neighbours": [{"atoms": "Si2–Ge4", "group": "GeH₃, which leaves", "length_ang": 2.392, "bond_order": 0.92, "charge": 0.14}, {"atoms": "Si2–O1", "group": "OH", "length_ang": 1.658, "bond_order": 0.75, "charge": -0.91, "hydrogen_bonds_accepted": 0, "angle_from_the_leaving_atom": 110}, {"atoms": "Si2–O3", "group": "OH", "length_ang": 1.658, "bond_order": 0.75, "charge": -0.91, "hydrogen_bonds_accepted": 0, "angle_from_the_leaving_atom": 111}, {"atoms": "Si2–H6", "group": "H", "length_ang": 1.477, "bond_order": 0.89, "charge": -0.18, "angle_from_the_leaving_atom": 115}], "highest_filled_eV": -9.667, "lowest_empty_eV": 0.887}, "etchant_with_its_waters": {"molecules": "C₄H₁₂N⁺ + OH⁻ + 3 H₂O", "highest_filled_eV": -9.823}}, "mechanism": "associative: the centre takes a new group, and the bond breaks afterwards", "lowest_path_found": [{"point": "the reactants' complex", "molecules": "C₄H₁₂N⁺ + GeSiH₅O₂⁻ + 4 H₂O", "free_energy_at_25_C_kJ_per_mol": {"ωB97M-V": -14.9, "PBE0-D3(BJ)": -17.6, "r²SCAN-D4": -19.9, "LC-ωPBE-D3(BJ)": -10.4, "ωB97M-V in C-PCM": -19.2}, "energy_without_thermal_terms_by_ωB97M-V_kJ_per_mol": -90.2, "centre": "Si2", "centre's_charge": 1.27, "centre's_neighbours": [{"atoms": "Si2–Ge4", "group": "GeH₃, which leaves", "length_ang": 2.415, "bond_order": 0.85, "charge": 0.06}, {"atoms": "Si2–O1", "group": "O", "length_ang": 1.6, "bond_order": 0.96, "charge": -1.08, "hydrogen_bonds_accepted": 2, "angle_from_the_leaving_atom": 110}, {"atoms": "Si2–O3", "group": "OH", "length_ang": 1.667, "bond_order": 0.72, "charge": -0.95, "hydrogen_bonds_accepted": 0, "angle_from_the_leaving_atom": 109}, {"atoms": "Si2–H15", "group": "H", "length_ang": 1.496, "bond_order": 0.84, "charge": -0.23, "angle_from_the_leaving_atom": 107}]}, {"point": "saddle 1", "what": "Between the two ends of its descents, Si2–O5 forms, H37 moves from O13 to O1 and H38 moves from O5 to O13.", "unstable_mode_per_cm": "47i", "that_mode_mostly_changes": ["Si2–O5"], "free_energy_at_25_C_kJ_per_mol": {"ωB97M-V": 29.9, "PBE0-D3(BJ)": 31.4, "r²SCAN-D4": 26.8, "LC-ωPBE-D3(BJ)": 34.7, "ωB97M-V in C-PCM": 18.7}, "energy_without_thermal_terms_by_ωB97M-V_kJ_per_mol": -35.0, "centre": "Si2", "centre's_charge": 1.27, "centre's_neighbours": [{"atoms": "Si2–Ge4", "group": "GeH₃, which leaves", "length_ang": 2.386, "bond_order": 0.9, "charge": 0.13}, {"atoms": "Si2–O1", "group": "OH", "length_ang": 1.655, "bond_order": 0.74, "charge": -0.93, "hydrogen_bonds_accepted": 0, "angle_from_the_leaving_atom": 116}, {"atoms": "Si2–O3", "group": "OH", "length_ang": 1.687, "bond_order": 0.69, "charge": -0.93, "hydrogen_bonds_accepted": 0, "angle_from_the_leaving_atom": 105}, {"atoms": "Si2–O5", "group": "OH", "length_ang": 2.65, "bond_order": 0.13, "charge": -0.91, "hydrogen_bonds_accepted": 2, "angle_from_the_leaving_atom": 75}, {"atoms": "Si2–H15", "group": "H", "length_ang": 1.478, "bond_order": 0.87, "charge": -0.2, "angle_from_the_leaving_atom": 116}], "other_changing_bonds": [{"atoms": "O5–H38", "length_ang": 1.438, "bond_order": 0.26}, {"atoms": "O13–H38", "length_ang": 1.062, "bond_order": 0.6}], "other_imaginary_modes_counted_as_real_per_cm": ["7i"]}, {"point": "intermediate 1", "what": "an adduct", "molecules": "GeSiH₇O₃⁻ + C₄H₁₂N⁺ + 3 H₂O", "free_energy_at_25_C_kJ_per_mol": {"ωB97M-V": -4.3, "PBE0-D3(BJ)": 2.8, "r²SCAN-D4": -2.3, "LC-ωPBE-D3(BJ)": 11.7, "ωB97M-V in C-PCM": -17.1}, "energy_without_thermal_terms_by_ωB97M-V_kJ_per_mol": -77.1, "centre": "Si2", "centre's_charge": 1.42, "centre's_neighbours": [{"atoms": "Si2–Ge4", "group": "GeH₃, which leaves", "length_ang": 2.622, "bond_order": 0.62, "charge": -0.1}, {"atoms": "Si2–O1", "group": "OH", "length_ang": 1.673, "bond_order": 0.71, "charge": -0.93, "hydrogen_bonds_accepted": 0, "angle_from_the_leaving_atom": 86}, {"atoms": "Si2–O3", "group": "OH", "length_ang": 1.702, "bond_order": 0.66, "charge": -0.88, "hydrogen_bonds_accepted": 1, "angle_from_the_leaving_atom": 92}, {"atoms": "Si2–O5", "group": "OH", "length_ang": 1.768, "bond_order": 0.54, "charge": -0.9, "hydrogen_bonds_accepted": 1, "angle_from_the_leaving_atom": 177}, {"atoms": "Si2–H15", "group": "H", "length_ang": 1.494, "bond_order": 0.8, "charge": -0.24, "angle_from_the_leaving_atom": 86}]}, {"point": "saddle 2", "what": "Between the two ends of its descents, Si2–Ge4 breaks.", "unstable_mode_per_cm": "94i", "that_mode_mostly_changes": ["Si2–Ge4"], "free_energy_at_25_C_kJ_per_mol": {"ωB97M-V": -8.2, "PBE0-D3(BJ)": -0.2, "r²SCAN-D4": -5.2, "LC-ωPBE-D3(BJ)": 11.6, "ωB97M-V in C-PCM": -21.2}, "energy_without_thermal_terms_by_ωB97M-V_kJ_per_mol": -76.7, "note": "By ωB97M-V, with the thermal terms, it lies under a neighbouring minimum, and so is no barrier from that side.", "centre": "Si2", "centre's_charge": 1.48, "centre's_neighbours": [{"atoms": "Si2–Ge4", "group": "GeH₃, which leaves", "length_ang": 2.771, "bond_order": 0.51, "charge": -0.19}, {"atoms": "Si2–O1", "group": "OH", "length_ang": 1.66, "bond_order": 0.73, "charge": -0.93, "hydrogen_bonds_accepted": 0, "angle_from_the_leaving_atom": 84}, {"atoms": "Si2–O3", "group": "OH", "length_ang": 1.69, "bond_order": 0.67, "charge": -0.88, "hydrogen_bonds_accepted": 1, "angle_from_the_leaving_atom": 89}, {"atoms": "Si2–O5", "group": "OH", "length_ang": 1.743, "bond_order": 0.57, "charge": -0.9, "hydrogen_bonds_accepted": 1, "angle_from_the_leaving_atom": 177}, {"atoms": "Si2–H15", "group": "H", "length_ang": 1.484, "bond_order": 0.81, "charge": -0.23, "angle_from_the_leaving_atom": 83}], "other_imaginary_modes_counted_as_real_per_cm": ["36i", "9i"]}, {"point": "intermediate 2", "what": "an intermediate with the bond broken and a new group on the centre", "molecules": "C₄H₁₂N⁺ + SiH₄O₃ + GeH₃⁻ + 3 H₂O", "free_energy_at_25_C_kJ_per_mol": {"ωB97M-V": -56.5, "PBE0-D3(BJ)": -47.2, "r²SCAN-D4": -52.9, "LC-ωPBE-D3(BJ)": -30.8, "ωB97M-V in C-PCM": -68.3}, "energy_without_thermal_terms_by_ωB97M-V_kJ_per_mol": -121.7, "centre": "Si2", "centre's_charge": 1.67, "centre's_neighbours": [{"atoms": "Si2–Ge4", "group": "GeH₃, which leaves", "length_ang": 4.341, "bond_order": 0, "charge": -0.38}, {"atoms": "Si2–O1", "group": "OH", "length_ang": 1.639, "bond_order": 0.75, "charge": -0.95, "hydrogen_bonds_accepted": 0, "angle_from_the_leaving_atom": 86}, {"atoms": "Si2–O3", "group": "OH", "length_ang": 1.634, "bond_order": 0.79, "charge": -0.93, "hydrogen_bonds_accepted": 0, "angle_from_the_leaving_atom": 43}, {"atoms": "Si2–O5", "group": "OH", "length_ang": 1.648, "bond_order": 0.73, "charge": -0.91, "hydrogen_bonds_accepted": 1, "angle_from_the_leaving_atom": 89}, {"atoms": "Si2–H15", "group": "H", "length_ang": 1.475, "bond_order": 0.84, "charge": -0.23, "angle_from_the_leaving_atom": 150}]}, {"point": "saddle 3", "what": "Between the two ends of its descents, H20 moves from O5 to Ge4.", "unstable_mode_per_cm": "1403i", "that_mode_mostly_changes": ["O5–H20", "Ge4–H20"], "free_energy_at_25_C_kJ_per_mol": {"ωB97M-V": -37.2, "PBE0-D3(BJ)": -34.3, "r²SCAN-D4": -46.6, "LC-ωPBE-D3(BJ)": -21.6, "ωB97M-V in C-PCM": -52.7}, "energy_without_thermal_terms_by_ωB97M-V_kJ_per_mol": -85.0, "centre": "Si2", "centre's_charge": 1.65, "centre's_neighbours": [{"atoms": "Si2–Ge4", "group": "GeH₄, which leaves", "length_ang": 4.2, "bond_order": 0, "charge": -0.1}, {"atoms": "Si2–O1", "group": "OH", "length_ang": 1.646, "bond_order": 0.76, "charge": -0.95, "hydrogen_bonds_accepted": 0, "angle_from_the_leaving_atom": 105}, {"atoms": "Si2–O3", "group": "OH", "length_ang": 1.667, "bond_order": 0.7, "charge": -0.93, "hydrogen_bonds_accepted": 0, "angle_from_the_leaving_atom": 139}, {"atoms": "Si2–O5", "group": "O", "length_ang": 1.608, "bond_order": 0.86, "charge": -1.0, "hydrogen_bonds_accepted": 2, "angle_from_the_leaving_atom": 38}, {"atoms": "Si2–H15", "group": "H", "length_ang": 1.481, "bond_order": 0.82, "charge": -0.25, "angle_from_the_leaving_atom": 81}], "other_changing_bonds": [{"atoms": "Ge4–H20", "length_ang": 1.814, "bond_order": 0.59}, {"atoms": "O5–H20", "length_ang": 1.285, "bond_order": 0.34}]}, {"point": "the products' complex", "molecules": "C₄H₁₂N⁺ + SiH₃O₃⁻ + GeH₄ + 3 H₂O", "free_energy_at_25_C_kJ_per_mol": {"ωB97M-V": -113.9, "PBE0-D3(BJ)": -98.9, "r²SCAN-D4": -108.6, "LC-ωPBE-D3(BJ)": -103.7, "ωB97M-V in C-PCM": -108.6}, "energy_without_thermal_terms_by_ωB97M-V_kJ_per_mol": -171.8, "centre": "Si2", "centre's_charge": 1.62, "centre's_neighbours": [{"atoms": "Si2–Ge4", "group": "GeH₄, which leaves", "length_ang": 5.569, "bond_order": 0, "charge": 0.39}, {"atoms": "Si2–O1", "group": "OH", "length_ang": 1.66, "bond_order": 0.71, "charge": -0.96, "hydrogen_bonds_accepted": 0}, {"atoms": "Si2–O3", "group": "OH", "length_ang": 1.671, "bond_order": 0.7, "charge": -0.92, "hydrogen_bonds_accepted": 0}, {"atoms": "Si2–O5", "group": "O", "length_ang": 1.591, "bond_order": 0.96, "charge": -1.09, "hydrogen_bonds_accepted": 2}, {"atoms": "Si2–H15", "group": "H", "length_ang": 1.486, "bond_order": 0.81, "charge": -0.26}], "imaginary_modes_counted_as_real_per_cm": ["12i"]}], "barrier": {"at_25_C_kJ_per_mol": {"ωB97M-V": 44.8, "PBE0-D3(BJ)": 48.9, "r²SCAN-D4": 46.7, "LC-ωPBE-D3(BJ)": 45.1, "ωB97M-V in C-PCM": 37.9}, "range_over_the_methods_kJ_per_mol": 11.0, "that_range_as_percent_of_ωB97M-V's_barrier": 25, "by_ωB97M-V_it_runs": "from the reactants' complex to saddle 1", "its_parts_by_ωB97M-V_kJ_per_mol": {"energy_in_a_vacuum": 28.6, "the_continuum": 26.5, "zero_point_energy": -8.5, "thermal_enthalpy": -1.3, "minus_T_times_entropy": -0.5}, "the_same_rise_by_the_structures'_B3LYP-D4_kJ_per_mol": 51.8}, "rates": [{"celsius": 25, "barrier_by_ωB97M-V_kJ_per_mol": 44.8, "log10_of_the_rate_per_second_with_1_mol_per_L_of_etchant_with_its_parts_together": {"ωB97M-V": 5.0, "PBE0-D3(BJ)": 4.2, "r²SCAN-D4": 4.6, "LC-ωPBE-D3(BJ)": 4.9, "ωB97M-V in C-PCM": 6.2}}, {"celsius": 80, "barrier_by_ωB97M-V_kJ_per_mol": 44.5, "log10_of_the_rate_per_second_with_1_mol_per_L_of_etchant_with_its_parts_together": {"ωB97M-V": 6.3, "PBE0-D3(BJ)": 5.7, "r²SCAN-D4": 6.0, "LC-ωPBE-D3(BJ)": 6.1, "ωB97M-V in C-PCM": 7.3}}], "net_reaction": {"about": "That bond's reaction with the neutral reagent, between separate molecules in the continuum with no explicit water, each at 1 mol/L but for water, which is pure. Against eight measured equilibria, ωB97M-V's net reactions are 28 kJ/mol (109%) too favourable for the four in which HF replaces a borate's OH, and 6 (47%) off on average for the rest.", "smiles": "O + O[SiH](O)[GeH3] >> O[SiH](O)O + [GeH4]", "free_energy_at_25_C_kJ_per_mol": {"ωB97M-V": -113.5, "PBE0-D3(BJ)": -97.4, "r²SCAN-D4": -110.1, "LC-ωPBE-D3(BJ)": -104.4, "CCSD(T)": -109.9, "ωB97M-V in C-PCM": -118.1}, "energy_without_thermal_terms_by_ωB97M-V_kJ_per_mol": -98.0}, "starts_in_the_search": 8800, "series": ["Si–GeH₃, with H or OH on the centre, in which what changes is the number of OH groups on the centre", "SiH(OH)₂–GeH₃ with each etchant"], "structures_ang": {"the separate cluster": ["O -0.442 -1.701 1.087", "Si 0.398 -0.875 -0.080", "O 1.960 -0.558 0.377", "Ge -0.744 1.148 -0.652", "H -0.823 -1.207 1.831", "H 0.532 -1.844 -1.187", "H 2.138 0.203 0.952", "H -0.826 2.081 0.575", "H -0.011 1.902 -1.780", "H -2.182 0.850 -1.123"], "the reactants' complex": ["O -1.498 -0.930 -3.261", "Si -1.919 0.027 -2.050", "O -2.031 -0.751 -0.579", "Ge -0.358 1.858 -1.847", "O 1.033 -0.999 -3.887", "C -1.141 1.234 2.333", "N 0.319 0.998 2.577", "C 1.087 2.238 2.230", "C 0.538 0.660 4.020", "C 0.791 -0.137 1.719", "O 2.095 -1.421 -1.417", "O -1.334 -3.514 -2.762", "O -0.136 -2.728 -0.383", "H 1.271 -0.133 -4.250", "H -3.278 0.634 -2.207", "H -1.323 -1.423 -0.405", "H -0.127 2.583 -3.201", "H 1.051 1.440 -1.356", "H -0.828 2.962 -0.863", "H 0.044 -0.938 -3.675", "H -1.687 0.315 2.580", "H -1.280 1.488 1.277", "H -1.471 2.060 2.974", "H 2.152 2.049 2.410", "H 0.912 2.471 1.174", "H 0.732 3.057 2.867", "H 1.610 0.492 4.179", "H -0.030 -0.248 4.254", "H 0.187 1.499 4.632", "H 0.221 -1.034 1.982", "H 0.620 0.127 0.670", "H 1.860 -0.293 1.905", "H 1.749 -1.231 -2.329", "H 2.139 -0.551 -0.991", "H -1.423 -2.537 -3.000", "H -0.740 -3.886 -3.431", "H -0.495 -3.153 -1.197", "H 0.689 -2.283 -0.691"], "saddle 1": ["O -1.518 -1.630 0.621", "Si -1.605 -1.143 2.200", "O -1.060 -2.506 3.032", "Ge -0.114 0.613 2.822", "O -2.658 1.059 1.168", "C 1.016 0.408 -1.269", "N 1.955 -0.760 -1.221", "C 3.234 -0.402 -1.915", "C 1.324 -1.934 -1.910", "C 2.243 -1.116 0.206", "O -1.610 2.604 -2.047", "O -1.659 3.391 0.645", "O -2.620 0.148 -1.147", "H -3.530 1.085 1.585", "H -2.977 -1.059 2.744", "H -0.122 -2.730 2.943", "H 1.154 0.071 3.541", "H -0.789 1.581 3.823", "H 0.393 1.461 1.639", "H -3.502 -0.119 -1.445", "H 1.494 1.261 -0.773", "H 0.809 0.643 -2.319", "H 0.093 0.137 -0.749", "H 3.904 -1.269 -1.880", "H 3.003 -0.138 -2.954", "H 3.684 0.452 -1.395", "H 2.018 -2.781 -1.859", "H 0.387 -2.175 -1.396", "H 1.128 -1.660 -2.953", "H 2.949 -1.955 0.220", "H 2.677 -0.240 0.703", "H 1.303 -1.400 0.689", "H -1.565 2.988 -1.141", "H -1.973 1.706 -1.878", "H -2.066 2.489 0.904", "H -0.773 3.379 1.036", "H -1.879 -1.039 -0.084", "H -2.747 0.578 -0.184"], "intermediate 1": ["O 1.315 -0.465 -1.658", "Si 0.134 -1.514 -2.208", "O -1.343 -1.687 -1.380", "Ge -0.778 0.545 -3.551", "O 0.832 -2.888 -1.343", "C -0.645 2.633 2.506", "N -0.434 1.799 1.280", "C 0.377 2.571 0.283", "C -1.762 1.450 0.676", "C 0.292 0.541 1.648", "O 3.224 -1.120 0.315", "O 1.302 -2.858 1.265", "O -1.551 -2.535 1.263", "H 1.987 -0.810 -1.027", "H 0.251 -2.197 -3.532", "H -2.005 -1.013 -1.591", "H -2.042 0.334 -4.476", "H 0.259 1.035 -4.634", "H -1.154 1.928 -2.891", "H -0.607 -2.678 1.474", "H -1.173 3.550 2.218", "H -1.244 2.056 3.221", "H 0.335 2.874 2.935", "H 1.344 2.818 0.739", "H -0.169 3.486 0.024", "H 0.521 1.947 -0.605", "H -1.587 0.857 -0.227", "H -2.336 0.871 1.409", "H -2.285 2.381 0.426", "H 1.265 0.813 2.075", "H 0.428 -0.057 0.743", "H -0.310 -0.006 2.382", "H 3.280 -0.311 0.846", "H 2.630 -1.719 0.825", "H 1.629 -3.726 1.543", "H 1.116 -2.941 0.283", "H -1.520 -2.235 0.327", "H 0.422 -3.731 -1.585"], "saddle 2": ["O 1.274 -0.501 -1.615", "Si 0.145 -1.576 -2.184", "O -1.351 -1.730 -1.414", "Ge -0.823 0.636 -3.545", "O 0.828 -2.961 -1.376", "C -0.678 2.693 2.465", "N -0.420 1.804 1.286", "C 0.350 2.562 0.246", "C -1.726 1.351 0.705", "C 0.373 0.609 1.722", "O 3.185 -1.180 0.304", "O 1.284 -2.941 1.254", "O -1.536 -2.446 1.289", "H 1.955 -0.831 -0.982", "H 0.263 -2.132 -3.555", "H -1.990 -1.044 -1.657", "H -2.015 0.496 -4.590", "H 0.281 1.181 -4.548", "H -1.248 2.024 -2.902", "H -0.596 -2.643 1.476", "H -1.257 3.560 2.127", "H -1.242 2.124 3.213", "H 0.287 3.013 2.876", "H 1.301 2.885 0.686", "H -0.245 3.430 -0.062", "H 0.527 1.898 -0.607", "H -1.519 0.710 -0.157", "H -2.274 0.793 1.473", "H -2.294 2.236 0.395", "H 1.328 0.957 2.133", "H 0.543 -0.030 0.851", "H -0.201 0.070 2.485", "H 3.280 -0.392 0.860", "H 2.608 -1.790 0.820", "H 1.592 -3.810 1.550", "H 1.107 -3.037 0.275", "H -1.520 -2.187 0.342", "H 0.426 -3.802 -1.638"], "intermediate 2": ["O -2.424 -0.628 0.761", "Si -2.633 0.854 1.429", "O -2.084 0.814 2.967", "Ge 1.151 0.122 3.425", "O -1.898 2.018 0.523", "C 2.811 -1.257 -0.490", "N 1.397 -1.203 -0.986", "C 0.594 -2.279 -0.319", "C 1.378 -1.410 -2.470", "C 0.804 0.135 -0.662", "O -1.996 1.828 -2.225", "O 0.530 2.957 1.139", "O -2.594 -0.827 -1.937", "H -3.496 -1.009 -2.240", "H -4.064 1.210 1.485", "H -1.130 0.542 3.133", "H 2.021 -1.130 2.946", "H 2.035 1.183 2.595", "H 1.968 0.345 4.783", "H -0.988 2.347 0.768", "H 2.804 -1.103 0.595", "H 3.383 -0.463 -0.985", "H 3.228 -2.241 -0.736", "H -0.432 -2.233 -0.700", "H 1.049 -3.249 -0.556", "H 0.608 -2.102 0.762", "H 1.970 -0.616 -2.939", "H 1.811 -2.393 -2.691", "H 0.338 -1.364 -2.813", "H 1.419 0.912 -1.131", "H -0.217 0.166 -1.051", "H 0.798 0.258 0.426", "H -1.971 1.982 -1.250", "H -2.710 2.394 -2.553", "H 1.019 2.308 1.687", "H 0.457 3.744 1.701", "H -2.429 0.121 -2.167", "H -2.506 -0.731 -0.224"], "saddle 3": ["O 0.807 -0.291 -2.776", "Si -0.808 -0.539 -2.978", "O -1.072 -2.091 -3.527", "Ge -2.693 2.361 -0.594", "O -1.707 -0.379 -1.654", "C 1.323 1.610 0.270", "N 0.990 1.083 1.634", "C 0.385 2.179 2.458", "C 0.011 -0.045 1.508", "C 2.240 0.587 2.295", "O -2.053 -2.306 0.117", "O 0.388 -3.481 0.238", "O 2.165 -1.849 -1.026", "H 2.780 -2.428 -1.501", "H -1.182 0.432 -4.032", "H -0.512 -2.397 -4.256", "H -1.712 3.587 -0.716", "H -3.994 2.984 -1.229", "H -3.058 2.454 0.935", "H -2.105 0.770 -1.237", "H 1.767 0.800 -0.316", "H 0.399 1.958 -0.203", "H 2.032 2.439 0.382", "H 1.113 2.994 2.542", "H 0.145 1.777 3.449", "H -0.525 2.528 1.957", "H 0.461 -0.829 0.891", "H -0.898 0.336 1.033", "H -0.211 -0.427 2.512", "H 2.947 1.422 2.375", "H 2.664 -0.215 1.680", "H 1.981 0.209 3.291", "H -1.950 -1.584 -0.571", "H -2.745 -2.890 -0.226", "H 0.326 -4.341 -0.204", "H 1.529 -2.463 -0.575", "H -0.526 -3.093 0.181", "H 1.299 -0.862 -2.129"], "the products' complex": ["O -2.858 -0.920 0.035", "Si -2.798 0.383 1.062", "O -1.808 -0.063 2.332", "Ge 2.288 0.620 3.318", "O -2.359 1.734 0.347", "C 2.805 -1.123 -0.560", "N 1.321 -1.082 -0.762", "C 0.650 -1.914 0.290", "C 0.983 -1.624 -2.117", "C 0.841 0.334 -0.659", "O -1.921 2.058 -2.182", "O -0.386 3.196 1.324", "O -2.626 -0.503 -2.671", "H -3.491 -0.528 -3.106", "H -4.118 0.463 1.741", "H -0.854 -0.106 2.160", "H 0.964 -0.161 3.356", "H 3.432 -0.335 2.935", "H 2.564 1.229 4.704", "H -1.124 2.613 0.970", "H 3.032 -0.730 0.438", "H 3.279 -0.506 -1.332", "H 3.139 -2.164 -0.645", "H -0.432 -1.872 0.127", "H 1.015 -2.944 0.203", "H 0.902 -1.499 1.272", "H 1.487 -1.009 -2.873", "H 1.331 -2.662 -2.174", "H -0.103 -1.575 -2.250", "H 1.339 0.928 -1.433", "H -0.243 0.347 -0.807", "H 1.091 0.716 0.337", "H -2.111 1.957 -1.187", "H -2.550 2.722 -2.500", "H 2.195 1.745 2.273", "H 0.315 2.580 1.586", "H -2.391 0.461 -2.616", "H -2.798 -0.764 -0.939"]}, "run_times": ["search by a learned potential (OrbMol-v2) plus a model of solvation (38 atoms): 1,100 s on 32 vCPUs (AMD EPYC).", "convergence of saddles, with the descents to their ends, by B3LYP-D4 in C-PCM water, in PySCF, 3 runs (38 atoms): 1,676 to 2,146 s each on 16 vCPUs (AMD EPYC).", "relaxation of the lowest candidates by B3LYP-D4 in C-PCM water, in PySCF, 5 runs (38 atoms): 221 to 1,014 s each on 16 vCPUs (AMD EPYC, Intel Xeon).", "vibrations by B3LYP-D4 in C-PCM water, in PySCF, 7 runs (38 atoms): 1,296 to 2,024 s each on 32 vCPUs (AMD EPYC, Intel Xeon).", "search by a learned potential (OrbMol-v2) plus a model of solvation, 4 runs (3 to 10 atoms): 10 to 215 s each on 4 vCPUs (AMD EPYC).", "relaxation of the lowest candidates by B3LYP-D4 in C-PCM water, in PySCF, 4 runs (3 to 10 atoms): 17 to 92 s each on 4 vCPUs (AMD EPYC).", "vibrations by B3LYP-D4 in C-PCM water, in PySCF, 4 runs (3 to 10 atoms): 7 to 94 s each on 4 vCPUs (AMD EPYC).", "search by a learned potential (OrbMol-v2) plus a model of solvation (28 atoms): 2,044 s on 16 vCPUs (AMD EPYC).", "relaxation of the lowest candidates by B3LYP-D4 in C-PCM water, in PySCF (28 atoms): 419 s on 8 vCPUs (AMD EPYC).", "vibrations by B3LYP-D4 in C-PCM water, in PySCF (28 atoms): 659 s on 16 vCPUs (AMD EPYC).", "def2-TZVPD single points in PySCF, in four functionals in SMD water, and in ωB97M-V also in C-PCM and a vacuum, 7 runs (38 atoms): 1,229 to 1,357 s each on 8 vCPUs (AMD EPYC, Intel Xeon).", "def2-TZVPD single points in PySCF, in four functionals in SMD water, and in ωB97M-V also in C-PCM and a vacuum, 5 runs (3 to 28 atoms): 18 to 758 s each on 4 vCPUs (AMD EPYC)."]}